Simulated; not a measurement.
{"property": "core-level binding energies and their shifts (XPS)", "surface": "bare anatase TiO₂(101)", "species": "HCOOH (formic acid), adsorbed whole. 1 of its O is bonded to 1 Ti of the surface. It donates 1 hydrogen bond.", "structure_from": "r²SCAN+rVV10 in our DFT code relaxed it, after a search with a learned potential. It's the lowest structure found in which the adsorbate stays whole, and its reactions, which may lead lower, weren't searched for. In that functional it lies at -1.27 eV from the clean slab and the free adsorbate.", "series": ["Core levels after adsorption of the carboxylic acids, RCOOH, on bare anatase TiO₂(101), changing the group R", "Core levels after adsorption of HCOOH on bare oxides, changing the oxide"], "slab": "The slab was cut from the bulk crystal, with 4 corrugated layers, of which the lowest is held. Its back is bare and relaxed. Here its cell has 98 O, 48 Ti, C and 2 H in all, on 1.16 nm², which makes 0.86 of the added species per nm².", "definition": "A binding energy is the energy that takes one electron out of that atom's core shell, with the other electrons relaxed and the nuclei held, as in the main line of an X-ray photoelectron spectrum (XPS). It counts from the clean face's vacuum level, with the substrate's own lines held where they are on the clean face, as spectra are aligned in practice. A measured spectrum counts from the sample's Fermi level, and so lies several eV lower, so it's the distances between the lines here, the substrate's included, that compare with one. A shift is this line less the other, so that a positive one is a higher binding energy. Its initial-state part is the change in the depth of the shell's Kohn–Sham level without a hole, and its final-state part is the rest, which is negative where the hole is better screened. Satellites, multiplets and vibrations are left out.", "method": "Plane-wave PAW DFT in VASP 6.6.1, in r²SCAN, HSE06 and PBEsol, all on that one structure, with a cutoff of 450 eV, real-space projectors, Gaussian smearing of 0.05 eV, the Γ point, and the Coulomb kernel cut off across the vacuum. The PAW files are O, Ti_sv, C and H. Each energy is the difference of two self-consistent total energies, with and without the hole (ΔSCF). The hole is spherical and has no spin, and the rest of the core is frozen. The runs have no spin. The electron leaves the slab. Our own classical correction turns the thin slab, with a hole in every cell, into a thick solid with one hole. It treats the hole as a charge in a layered dielectric (after Komsa and Pasquarello, Phys. Rev. Lett. 110, 095505, 2013), whose permittivity is the slab's own answer to a field in r²SCAN. With a hole the bands' fillings are held, with few or no empty bands, so VASP's warnings of too few bands and of their order are expected. The energy is minimised until a step gains under 3 meV, or for at most 16 steps (twice, if those still gain over 30), in PBEsol from the ground state's orbitals, and then in each other functional from the last one's. That aims at the state which grows out of the ground state, though where the hole pulls an empty level down, electrons can drift into it. Charges are Bader's, from critic2, and count the hole's own. They're only a rough guide to a shift, since a hole makes its atom's basin swell, and the border between two atoms of one element moves easily. So a species' gain of Bader electrons overstates what the hole draws from the slab, most of all where its atom is bonded to the surface. A bond here is a distance within about 0.4 Å of the sum of two covalent radii.", "scale": "The calculation gives only differences, so each functional is made to match one measured line of each element, which no shift depends on: O 1s at 539.9 eV in H2O gas (as given by Ozaki et al., 2016); C 1s at 290.84 eV in CH4 gas (as given by Wang and Chong, 2025); Ti 2p3/2 at 453.8 eV from the Fermi level in titanium (as given by the X-Ray Data Booklet), with HSE06 made to match r²SCAN on TiCl4 gas instead. ", "known_errors": "Our lab check was on OH, water and small molecules on oxides, half of them on TiO₂. r²SCAN missed 14 measured shifts between two lines of one element in one sample by 0.30 eV on average, or 11% of their mean size (HSE06 by 0.31 eV and PBEsol by 0.29 eV), and by 1.1 at most, and had the right sign in 14 of the 14 of 0.2 eV or more. It missed 4 distances between lines of unlike elements by 0.34 eV on average, or 0.16% (HSE06 by 0.26 eV and PBEsol by 0.53 eV), and by 0.5 at most. That met our own marks. A transition metal's own line in a compound is less sure: r²SCAN missed 6 measured shifts of Ti, Cr, Fe and Co between gases by 0.45 eV on average, or 18% (HSE06 by 0.30 eV). The scale of Ti is set in a metallic crystal, and carries over to other materials less well. On such scales r²SCAN's binding energies of gases were off from measurements by -0.1 to +0.1 eV for Sn, -1.2 to -0.3 eV for Ti, -1.1 to -0.3 eV for Cr, +0.3 to +0.4 eV for Fe and +0.2 to +0.9 eV for Co (at most 0.3%), and no other element was tested. A distance between such a line and another element's has that error too, and shifts between like compounds should be surer. On the molecules by which we chose the PAW files, r²SCAN's shifts differed on average from those of all-electron PySCF, whose whole core relaxes, by 0.03 eV for O (2%; 8 molecules; 0.05 eV in the final-state part alone), 0.05 eV for C (1%; 10 molecules; 0.03 eV in the final-state part alone) and 0.09 eV for Ti (3%; 3 molecules; 0.10 eV in the final-state part alone). In tests on a few insulators and semiconductors, a line moved by 0.03 eV on average and 0.16 at most with the holes twice as far apart, at the same coverage (21 holes, in PBEsol); by 0.03 eV on average and 0.10 at most with a thicker slab (9 holes, in PBEsol); by 0.01 eV on average and 0.08 at most with a finer k-mesh (15 holes, in PBEsol); by 0.03 eV on average and 0.13 at most with a cutoff of 600 eV and exact projectors (9 holes, in r²SCAN). Between our thin slabs of one compound, the distance of the substrate's own lines from each other varies by up to about 0.4 eV (0.7 in SrTiO₃). No shift of a surface species from a free molecule was checked against measurements, and such a one also has the error of the face's vacuum level. The lines are for this coverage, and include the field of the species in the other cells. In three PBEsol tests outside metals, a quarter of the coverage moved a line by 0.14 to 0.37 eV, or 14 to 27% of the species' change to the vacuum level. A line also depends on its structure: bonds 0.02 Å shorter moved one molecule's Hf 4f by 0.22 eV.", "substrate": {"about": "Its own lines are of a hole on one atom near the clean slab's middle, which is only 6 Å under its outermost atoms, moved by their initial-state shifts to the mean of that element's atoms there.", "binding_energy_eV": {"Ti 2p3/2": {"r²SCAN": 463.4, "HSE06": 463.7, "PBEsol": 462.98}, "O 1s": {"r²SCAN": 535.58, "HSE06": 535.64, "PBEsol": 535.67}}, "electronic_permittivity_in_the_slab's_middle_in_r²SCAN": 5.3, "change_of_the_vacuum_level_from_the_clean_face's_in_r²SCAN_eV": -0.45}, "lines": [{"line": "O 1s", "atom": "O1", "which_is": "O in HCOOH, bonded to C, and to Ti of the surface", "atoms_like_it_with_itself": 1, "bond_lengths_ang": {"C": [1.23], "surface Ti": [2.12]}, "height_over_the_clean_face's_outermost_heavy_atom_ang": 1.3, "binding_energy_eV": {"r²SCAN": 538.29, "HSE06": 538.32, "PBEsol": 538.26}, "shifts": [{"from": "the substrate's own line", "eV": {"r²SCAN": 2.71, "HSE06": 2.68, "PBEsol": 2.59}, "initial-state_part_in_r²SCAN_eV": 0.76, "final-state_part_in_r²SCAN_eV": 1.95}, {"from": "free HCOOH's O bonded to C", "eV": {"r²SCAN": -0.59, "HSE06": -0.55, "PBEsol": -0.7}, "initial-state_part_in_r²SCAN_eV": 1.26, "final-state_part_in_r²SCAN_eV": -1.85}], "in_r²SCAN": {"bader_charge_without_and_with_the_hole_e": [-1.24, -0.71], "species'_gain_of_bader_electrons_with_the_hole": 0.16, "correction_for_the_hole's_images_already_included_eV": 3.48}}, {"line": "C 1s", "atom": "C2", "which_is": "C in HCOOH, bonded to H and 2 O", "atoms_like_it_with_itself": 1, "bond_lengths_ang": {"H": [1.1], "O": [1.23, 1.29]}, "height_over_the_clean_face's_outermost_heavy_atom_ang": 2.1, "doubt": "Its energy was slow to settle, probably as electrons drifted into a level that the hole pulls down. So every functional's value may include some or all of that transfer, and a measured line may be split, or lie higher. ", "binding_energy_eV": {"r²SCAN": 294.94, "HSE06": 295.3, "PBEsol": 294.67}, "shifts": [{"from": "free HCOOH's C bonded to H and 2 O", "eV": {"r²SCAN": -0.79, "HSE06": -0.61, "PBEsol": -0.92}, "initial-state_part_in_r²SCAN_eV": 1.17, "final-state_part_in_r²SCAN_eV": -1.96}], "in_r²SCAN": {"bader_charge_without_and_with_the_hole_e": [1.69, 0.58], "species'_gain_of_bader_electrons_with_the_hole": 0.27, "correction_for_the_hole's_images_already_included_eV": 3.5}}, {"line": "O 1s", "atom": "O3", "which_is": "O in HCOOH, bonded to H and C", "atoms_like_it_with_itself": 1, "bond_lengths_ang": {"H": [1.03], "C": [1.29]}, "hydrogen_bonds": ["donated to O, 1.51 Å from the H"], "height_over_the_clean_face's_outermost_heavy_atom_ang": 2.1, "binding_energy_eV": {"r²SCAN": 539.18, "HSE06": 539.23, "PBEsol": 539.12}, "shifts": [{"from": "the substrate's own line", "eV": {"r²SCAN": 3.6, "HSE06": 3.58, "PBEsol": 3.45}, "initial-state_part_in_r²SCAN_eV": 1.48, "final-state_part_in_r²SCAN_eV": 2.12}, {"from": "free HCOOH's O bonded to H and C", "eV": {"r²SCAN": -1.57, "HSE06": -1.52, "PBEsol": -1.65}, "initial-state_part_in_r²SCAN_eV": 0.36, "final-state_part_in_r²SCAN_eV": -1.93}], "in_r²SCAN": {"bader_charge_without_and_with_the_hole_e": [-1.23, -0.71], "species'_gain_of_bader_electrons_with_the_hole": 0.18, "correction_for_the_hole's_images_already_included_eV": 3.53}}, {"line": "Ti 2p3/2", "atom": "Ti4", "which_is": "surface Ti bonded to 5 O, and to O of the species", "atoms_like_it_with_itself": 1, "bond_lengths_ang": {"O": [1.82, 1.87, 1.97, 1.99, 2.08], "species O": [2.12]}, "height_over_the_clean_face's_outermost_heavy_atom_ang": -0.7, "binding_energy_eV": {"r²SCAN": 463.54, "HSE06": 463.83, "PBEsol": 463.11}, "shifts": [{"from": "the substrate's own line", "eV": {"r²SCAN": 0.14, "HSE06": 0.13, "PBEsol": 0.13}, "initial-state_part_in_r²SCAN_eV": -0.05, "final-state_part_in_r²SCAN_eV": 0.19}], "in_r²SCAN": {"bader_charge_without_and_with_the_hole_e": [2.32, 2.12], "correction_for_the_hole's_images_already_included_eV": 3.05}}], "agreement_of_the_functionals": {"shifts_whose_sign_they_agree_on": 6, "shifts_whose_sign_they_disagree_on": 0, "their_mean_span": "0.14 eV, or 9% of the shifts' mean size"}, "clean_face's_top_atoms'_binding_energies_in_r²SCAN_eV": ["O bonded to 2 Ti, 0.0 Å deep: 535.58", "Ti bonded to 5 O, 0.9 Å deep: 463.26", "O bonded to 3 Ti, 0.6 Å deep: 535.92", "Ti bonded to 6 O, 1.4 Å deep: 463.46", "O bonded to 3 Ti, 1.4 Å deep: 535.66", "O bonded to 3 Ti, 2.4 Å deep: 536.18"], "structure": {"about": "In Å, with z along the outward normal. The atoms with lines are numbered, and the rest of the species and the slab's nearest atoms follow.", "cell_ang": [[11.325, 0.0, 0.0], [0.0, 10.247, 0.0], [0.0, 0.0, 26.0]], "atoms": ["O1 0.00 0.00 0.00", "C2 -0.04 -0.85 0.88", "O3 -0.67 -1.98 0.84", "Ti4 -0.07 0.87 -1.93", "H -1.15 -2.17 -0.05", "H 0.48 -0.69 1.83", "O -1.91 -2.61 -1.27", "O -0.09 2.53 -1.19", "O -0.08 1.82 -3.54", "O 1.84 0.39 -1.96", "O -1.99 0.38 -1.94", "O -0.08 -1.05 -2.72", "Ti -0.07 3.64 -2.65", "Ti -1.95 -1.42 -2.75", "Ti -1.96 -4.24 -2.16", "Ti 1.81 -1.44 -2.71", "O 1.79 -2.61 -1.28", "O -0.08 -4.73 -1.91"]}, "run_times": ["the ground state of a slab in VASP, in PBEsol and then r²SCAN and then HSE06, with its answer to a field (149 atoms): 3,375 s on 16 vCPUs (AMD EPYC).", "a core hole of a slab in VASP, in PBEsol and then r²SCAN and then HSE06, 4 runs (149 atoms): 2,483 to 3,593 s each on 16 vCPUs (AMD EPYC, Intel Xeon)."]}